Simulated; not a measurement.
{"step": "AlCpI2* → AlI2* + (Cp)*", "abbreviations": {"Cp": "cyclopentadienyl, C5H5"}, "face": "NiAl(110)", "about": "Part of a network of reactions for the thermal atomic layer deposition of NiAl on itself. The slab was cut from the crystal at rev-vdW-DF2's lattice (a = 2.881 Å), and is 6.2 Å thick, with its lowest 50% of atoms held and Al and Ni outermost. In rev-vdW-DF2 it had the lowest surface energy of 8 endings of 5 low-index faces that aren't polar, each in its smallest cell, at chemical potentials midway between those of the film's equilibria with its two neighbouring solids. In rev-vdW-DF2's tests of this slab with Cl, CO and an adatom, a finer k-mesh than the energies' moved an energy of adsorption by up to 0.02 eV (1.2%), a wider cell (where the site was the same) by 0.01 eV (1.1%), and more held layers by 0.04 eV (2.9%), where the percentages are of those energies' mean size.", "method": "Plane-wave PAW DFT in our DFT code. rev-vdW-DF2 made the structures and vibrations, from starts that learned potentials proposed, and r²SCAN+rVV10, optB88-vdW and RPBE are single points on those structures. optB88-vdW is close kin to rev-vdW-DF2, so their agreement shows little, and RPBE has no dispersion, so it binds large fragments too weakly. A star marks what is adsorbed. Each fragment is alone in its cell on a clean face, where a film that grows is crowded and rough. Energies are electronic, with no zero-point energy unless they say so. The slab is Al32Ni32, with its lowest 32 atoms held, in a cell of 0.94 nm² by 25 Å, with a dipole correction. Its k-mesh is 2×2 shifted for structures and 3×3 for energies, which are extrapolated from a Gaussian smearing of 0.2 eV. Each energy had a search for lower electronic states. rev-vdW-DF2's also tested for a magnet, and the other methods have spin only where it found one. Wavenumbers are with the slab held still, so by the reduced mass the stretch of a bond to one of its atoms is too low, by up to about half where that atom is much the lighter. Reactants and products are each at their lowest found, and apart, from runs that aren't among those timed here. Free molecules and solids were relaxed in rev-vdW-DF2 too, in cells and meshes of their own, and each method has one cutoff for them and the slab. Atoms count as bonded within 1.22 times the sum of their covalent radii plus 0.1 Å, and hollows of different stacking aren't told apart.", "search": "The learned potential PET-MAD began 64 scans, and refined the lowest. Another learned potential climbed from 32 copies of the lowest tops. DFT tried 4 of the lowest paths, and a lower one may exist. Moves between sites and conformers are taken to be faster than the step. One calculator jumped between all these structures, which is the likely cause of any warning on its trajectory's energy.", "known_errors": ["Against 15 barriers of small molecules on Ru, Rh, Ir and NiAl, derived from measurements (three are those of functionals that match molecular beams, one of them RPBE), the mean absolute error was 0.41 eV (46% of the mean size) in rev-vdW-DF2, 0.50 (55%) in r²SCAN+rVV10, 0.35 (39%) in optB88-vdW and 0.16 (18%) in RPBE. On average rev-vdW-DF2 put the 7 from the gas 0.56 eV (77%) too low, the 5 splittings on the surface 0.29 eV (31%) too low and the 3 recombinations 0.28 eV (22%) too high. In rev-vdW-DF2, 29 differences between them of over 0.2 eV (0.87 on average) were 58% off, and 86% had the right sign. So rev-vdW-DF2 missed our pass mark (0.2 eV and 25%, with differences under 50% off and 85% right in sign). RPBE met it. Trends between faces are barely tested. No measured case had a halogen, a precursor or a large ligand, or was on Mo or a silicide.", "In all 26 whole reactions that were checked against tabulated enthalpies (of metal halides, carbonyls and RuO₄), all four methods put the way from the gaseous precursor to the film too far uphill, by a mean 1.6 to 1.9 eV a molecule (47% to 57% of the mean size). Their spread doesn't show this error, and how it's shared among the steps is unknown.", "A random 162 steps were searched again on PET-MAD alone, about three times as hard and from another seed. In rev-vdW-DF2 its top was over 0.1 eV lower (about 14% of a typical barrier) in 24, and that much higher in 11. Only 10 of the lower ones were converged saddles that lead to the products, and those were at most 0.5 eV lower.", "As a test of the program alone, VASP made r²SCAN+rVV10 single points on the same structures for 1099 steps of smaller fragments without spin. Its barriers differed from our DFT code's by a mean 0.004 eV (0.6% of their mean size), and by at most 0.03."], "outcome": "The top is a saddle that was converged on DFT's forces, with a negative curvature along its mode. DFT relaxations from its two sides gave the structures before and after it. Those could stop at 0.05 eV/Å, so either may be a shelf and no true minimum.", "top_above_the_reactants_eV": {"rev-vdW-DF2": 0.27, "r²SCAN+rVV10": 0.06, "optB88-vdW": 0.42, "RPBE": 0.54, "range": "0.48 eV, 149% of their mean size (0.36 eV without RPBE)"}, "top_above_the_free_molecule_eV": {"rev-vdW-DF2": -1.65, "r²SCAN+rVV10": -1.91, "optB88-vdW": -1.57, "RPBE": 0.21, "range": "2.12 eV, 159% of their mean size (0.34 eV without RPBE)", "signs": "differ, but only by RPBE's"}, "reaction_energy_eV": {"rev-vdW-DF2": -0.01, "r²SCAN+rVV10": -0.23, "optB88-vdW": 0.18, "RPBE": 0.13, "range": "0.41 eV, 298% of their mean size (0.41 eV without RPBE)", "signs": "differ"}, "rates": {"about": "By transition-state theory, at kT/h over the highest in free energy of the top and the two sides, with no tunnelling, diffusion or count of equivalent paths. Where two fragments meet, a constant is per site, and is to be multiplied by both coverages. The adsorbate's atoms vibrate harmonically on a rigid slab, with imaginary modes and those under 50 cm⁻¹ raised to that, which understates the entropy of what is loosely bound.", "°C": [200, 300, 400], "forward": {"rev-vdW-DF2_zero_point_change_to_the_top_eV": -0.04, "rev-vdW-DF2_prefactor_over_the_top_at_300_°C_per_s": "1.5e+11", "log10_rate_constant_per_s": {"rev-vdW-DF2": [8.8, 9.2, 9.5], "r²SCAN+rVV10": [11.0, 11.0, 11.0], "optB88-vdW": [7.1, 7.8, 8.3], "RPBE": [5.9, 6.8, 7.4], "range": [5.1, 4.2, 3.6], "range_without_RPBE": [3.9, 3.2, 2.7]}}, "backward": {"rev-vdW-DF2_zero_point_change_to_the_top_eV": -0.01, "rev-vdW-DF2_prefactor_over_the_top_at_300_°C_per_s": "1.5e+12", "log10_rate_constant_per_s": {"rev-vdW-DF2": [9.3, 9.8, 10.2], "r²SCAN+rVV10": [9.1, 9.7, 10.0], "optB88-vdW": [9.7, 10.1, 10.4], "RPBE": [7.9, 8.6, 9.1], "range": [1.8, 1.5, 1.3], "range_without_RPBE": [0.6, 0.4, 0.4]}}, "from_the_gas": {"about": "Of an ideal gas that is trapped at every collision, and then either leaves or takes this step, on 15 sites a nm².", "collisions_per_site_and_s_at_10_Pa": [4300.0, 3900.0, 3600.0], "log10_chance_per_collision": {"rev-vdW-DF2": [0.0, 0.0, 0.0], "r²SCAN+rVV10": [0.0, 0.0, 0.0], "optB88-vdW": [0.0, 0.0, 0.0], "RPBE": [-8.4, -8.0, -7.6], "range": [8.4, 8.0, 7.6], "range_without_RPBE": [0.0, 0.0, 0.0]}}}, "in_rev-vdW-DF2": {"apart": {"AlCpI2*": "Al to 1 Al and 1 Ni; I to 1 Ni; I to 1 Al", "AlI2*": "Al to 2 Al and 2 Ni", "(Cp)*": "C to 1 Ni (×2); C to 1 Al; C to 1 Al and 1 Ni (×2)"}, "along_the_path": {"before": {"eV_against_the_top_on_the_structures_mesh": -0.15, "parting_Al1–C10_Å": 2.2, "bonded": "Al to 2 Al and 2 Ni; C to 1 Ni (×2); C to 1 Al and 1 Ni (×2); C to 1 Al; I to 1 Ni"}, "top": {"eV_against_the_top_on_the_structures_mesh": 0.0, "parting_Al1–C10_Å": 2.95, "bonded": "Al to 2 Al and 1 Ni; C to 1 Ni (×2); C to 1 Al and 1 Ni (×2); C to 1 Al"}, "after": {"eV_against_the_top_on_the_structures_mesh": -0.27, "parting_Al1–C10_Å": 3.9, "bonded": "Al to 2 Al and 2 Ni; C to 1 Ni (×2); C to 1 Al and 1 Ni (×2); C to 1 Al"}}, "at_the_top": {"bonds_to_the_slab_Å": {"Al1–Ni(s)": [2.26], "Al1–Al(s)": [2.97, 3.0], "C2–Ni(s)": [2.12], "C4–Ni(s)": [2.19], "C4–Al(s)": [2.42], "C6–Ni(s)": [2.17], "C6–Al(s)": [2.45], "C8–Ni(s)": [2.12], "C10–Al(s)": [2.16]}, "own_bonds_Å": {"C2–C4": 1.44, "C4–C6": 1.49, "C6–C8": 1.44, "C2–C10": 1.47, "C8–C10": 1.47, "Al1–I12": 2.59, "Al1–I13": 2.56}, "bader_charge_e": -0.59, "bader_charges_e": {"Al1": 1.77, "C2": -0.13, "C4": -0.28, "C6": -0.26, "C8": -0.13, "C10": -0.47, "I12": -0.67, "I13": -0.69}, "work_function_eV": {"clean": 4.89, "with_it": 4.79}, "d_band_centre_of_the_bonded_atoms_when_clean_eV": -1.53, "largest_move_of_a_slab_atom_Å": 0.24, "wavenumbers_cm-1": "23i 19 24 34 49 66 108 126 145 158 213 287 299 303 363 541 545 736 743 769 779 786 884 892 922 942 972 1028 1034 1204 1240 1264 1327 1338 2975 3050 3062 3089 3092", "structure_Å": "Al1 0.00 0.00 1.99; C2 -3.18 1.92 2.03; H3 -3.52 0.99 2.47; C4 -4.02 3.07 1.89; H5 -5.03 3.11 2.31; C6 -3.14 4.28 1.89; H7 -3.48 5.23 2.31; C8 -1.79 3.82 2.00; H9 -1.00 4.44 2.44; C10 -1.78 2.35 2.13; H11 -1.17 1.95 2.95; I12 1.89 1.20 3.29; I13 -1.42 -1.23 3.73; Al(s) -1.22 1.96 0.08; Al(s) 2.12 -0.40 -0.05; Ni(s) -0.38 -0.36 -0.21; Ni(s) -3.86 1.94 0.02; Al(s) -4.62 4.36 -0.06; Ni(s) -2.08 4.47 0.00"}}, "notes": ["No barrier was sought between the gas and its adsorbed state."], "run_times": ["a search for a fragment's poses with the learned potential PET-MAD (77 atoms): 758 s on 16 vCPUs (AMD EPYC).", "a search for a step's saddles with the learned potential PET-MAD (77 atoms): 4,149 s on 16 vCPUs (AMD EPYC).", "rev-vdW-DF2 search for a saddle and its ends in our DFT code, with the learned potential PET-MAD choosing the steps, 2 runs (77 atoms): 448 to 896 s each on 16 vCPUs (AMD EPYC).", "rev-vdW-DF2 relaxation of a slab in our DFT code (64 atoms): 23 s on 16 vCPUs (AMD EPYC).", "rev-vdW-DF2 single point on a slab in our DFT code, with a search for lower electronic states, 3 runs (64 to 77 atoms): 12 to 268 s each on 16 vCPUs (AMD EPYC).", "r²SCAN+rVV10 single point on a slab in our DFT code, with a search for lower electronic states, 2 runs (64 to 77 atoms): 68 to 142 s each on 16 vCPUs (AMD EPYC).", "optB88-vdW single point on a slab in our DFT code, with a search for lower electronic states, 2 runs (64 to 77 atoms): 25 to 38 s each on 16 vCPUs (AMD EPYC).", "RPBE single point on a slab in our DFT code, with a search for lower electronic states, 2 runs (64 to 77 atoms): 17 to 46 s each on 16 vCPUs (AMD EPYC).", "searches for saddles and their ends with a learned potential, and not DFT (77 atoms): 22 s on one shared H100.", "rev-vdW-DF2 force constants of an adsorbate by finite differences in our DFT code, 3 runs (77 atoms): 297 to 394 s each on 16 vCPUs (AMD EPYC)."]}